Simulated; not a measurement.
{"step": "CH2NH* → CH2N* + H*", "face": "Mo(111)", "about": "Part of a network of reactions for the thermal atomic layer deposition of Mo on itself. The slab was cut from the crystal at rev-vdW-DF2's lattice (a = 3.149 Å), and is 9.7 Å thick, with its lowest 50% of atoms held. In rev-vdW-DF2 its surface energy is 8% above that of the lowest face that was tried, (110). In rev-vdW-DF2's tests of this slab with Cl, CO and an adatom, a finer k-mesh than the energies' moved an energy of adsorption by up to 0.03 eV (1.5%), a wider cell (where the site was the same) by 0.010 eV (0.6%), and more held layers by 0.06 eV (3.7%), where the percentages are of those energies' mean size.", "method": "Plane-wave PAW DFT in our DFT code. rev-vdW-DF2 made the structures and vibrations, from starts that learned potentials proposed, and r²SCAN+rVV10, optB88-vdW and RPBE are single points on those structures. optB88-vdW is close kin to rev-vdW-DF2, so their agreement shows little, and RPBE has no dispersion, so it binds large fragments too weakly. A star marks what is adsorbed. Each fragment is alone in its cell on a clean face, where a film that grows is crowded and rough. Energies are electronic, with no zero-point energy unless they say so. The slab is Mo84, with its lowest 42 atoms held, in a cell of 1.20 nm² by 25 Å, with a dipole correction. Its k-mesh is 2×2 shifted for structures and 3×3 shifted for energies, which are extrapolated from a Gaussian smearing of 0.2 eV. Each energy had a search for lower electronic states. rev-vdW-DF2's also tested for a magnet, and the other methods have spin only where it found one. Wavenumbers are with the slab held still, so by the reduced mass the stretch of a bond to one of its atoms is too low, by up to about half where that atom is much the lighter. Reactants and products are each at their lowest found, and apart, from runs that aren't among those timed here. Free molecules and solids were relaxed in rev-vdW-DF2 too, in cells and meshes of their own, and each method has one cutoff for them and the slab. Atoms count as bonded within 1.22 times the sum of their covalent radii plus 0.1 Å, and hollows of different stacking aren't told apart.", "search": "The learned potential PET-MAD began 18 scans and 40 guesses with the bonds half made, and refined the lowest, which it also tried at 24 other places. Another learned potential climbed from 32 copies of the lowest tops. DFT tried 4 of the lowest paths, and a lower one may exist. Moves between sites and conformers are taken to be faster than the step. One calculator jumped between all these structures, which is the likely cause of any warning on its trajectory's energy.", "known_errors": ["Against 15 barriers of small molecules on Ru, Rh, Ir and NiAl, derived from measurements (three are those of functionals that match molecular beams, one of them RPBE), the mean absolute error was 0.41 eV (46% of the mean size) in rev-vdW-DF2, 0.50 (55%) in r²SCAN+rVV10, 0.35 (39%) in optB88-vdW and 0.16 (18%) in RPBE. On average rev-vdW-DF2 put the 7 from the gas 0.56 eV (77%) too low, the 5 splittings on the surface 0.29 eV (31%) too low and the 3 recombinations 0.28 eV (22%) too high. In rev-vdW-DF2, 29 differences between them of over 0.2 eV (0.87 on average) were 58% off, and 86% had the right sign. So rev-vdW-DF2 missed our pass mark (0.2 eV and 25%, with differences under 50% off and 85% right in sign). RPBE met it. Trends between faces are barely tested. No measured case had a halogen, a precursor or a large ligand, or was on Mo or a silicide.", "A random 162 steps were searched again on PET-MAD alone, about three times as hard and from another seed. In rev-vdW-DF2 its top was over 0.1 eV lower (about 14% of a typical barrier) in 24, and that much higher in 11. Only 10 of the lower ones were converged saddles that lead to the products, and those were at most 0.5 eV lower.", "As a test of the program alone, VASP made r²SCAN+rVV10 single points on the same structures for 1099 steps of smaller fragments without spin. Its barriers differed from our DFT code's by a mean 0.004 eV (0.6% of their mean size), and by at most 0.03."], "outcome": "The top is a saddle that was converged on DFT's forces, with a negative curvature along its mode. DFT relaxations from its two sides gave the structures before and after it. Those could stop at 0.05 eV/Å, so either may be a shelf and no true minimum.", "top_above_the_reactants_eV": {"rev-vdW-DF2": 1.08, "r²SCAN+rVV10": 1.16, "optB88-vdW": 1.13, "RPBE": 1.12, "range": "0.08 eV, 7% of their mean size (0.08 eV without RPBE)"}, "top_above_the_free_molecule_eV": {"rev-vdW-DF2": -1.31, "r²SCAN+rVV10": -1.46, "optB88-vdW": -1.21, "RPBE": -0.48, "range": "0.98 eV, 88% of their mean size (0.25 eV without RPBE)", "signs": "agree"}, "reaction_energy_eV": {"rev-vdW-DF2": -0.34, "r²SCAN+rVV10": -0.35, "optB88-vdW": -0.32, "RPBE": -0.18, "range": "0.17 eV, 57% of their mean size (0.03 eV without RPBE)", "signs": "agree"}, "rates": {"about": "By transition-state theory, at kT/h over the highest in free energy of the top and the two sides, with no tunnelling, diffusion or count of equivalent paths. Where two fragments meet, a constant is per site, and is to be multiplied by both coverages. The adsorbate's atoms vibrate harmonically on a rigid slab, with imaginary modes and those under 50 cm⁻¹ raised to that, which understates the entropy of what is loosely bound.", "°C": [200, 300, 400], "forward": {"rev-vdW-DF2_zero_point_change_to_the_top_eV": -0.19, "rev-vdW-DF2_prefactor_over_the_top_at_300_°C_per_s": "7.5e+12", "log10_rate_constant_per_s": {"rev-vdW-DF2": [3.4, 5.1, 6.3], "r²SCAN+rVV10": [2.5, 4.4, 5.7], "optB88-vdW": [2.8, 4.6, 5.9], "RPBE": [2.9, 4.7, 5.9], "range": [0.9, 0.7, 0.6], "range_without_RPBE": [0.9, 0.7, 0.6]}}, "backward": {"rev-vdW-DF2_zero_point_change_to_the_top_eV": -0.05, "rev-vdW-DF2_prefactor_over_the_top_at_300_°C_per_s": "7.5e+12", "log10_rate_constant_per_s": {"rev-vdW-DF2": [-1.7, 0.9, 2.7], "r²SCAN+rVV10": [-2.7, 0.1, 2.0], "optB88-vdW": [-2.0, 0.6, 2.5], "RPBE": [-0.5, 1.9, 3.5], "range": [2.2, 1.8, 1.5], "range_without_RPBE": [1.0, 0.8, 0.7]}}, "from_the_gas": {"about": "Of an ideal gas that is trapped at every collision, and then either leaves or takes this step, on 15 sites a nm².", "collisions_per_site_and_s_at_10_Pa": [15000.0, 14000.0, 13000.0], "log10_chance_per_collision": {"rev-vdW-DF2": [0.0, 0.0, 0.0], "r²SCAN+rVV10": [0.0, 0.0, 0.0], "optB88-vdW": [0.0, 0.0, 0.0], "RPBE": [0.0, 0.0, -0.2], "range": [0.0, 0.0, 0.2], "range_without_RPBE": [0.0, 0.0, 0.0]}}}, "in_rev-vdW-DF2": {"apart": {"CH2NH*": "C to 2 Mo; N to 2 Mo", "CH2N*": "C to 1 Mo; N to 4 Mo", "H*": "H to 2 Mo"}, "along_the_path": {"before": {"eV_against_the_top_on_the_structures_mesh": -1.06, "parting_N4–H5_Å": 1.02, "bonded": "C to 2 Mo; N to 2 Mo"}, "top": {"eV_against_the_top_on_the_structures_mesh": 0.0, "parting_N4–H5_Å": 1.45, "bonded": "C to 2 Mo; N to 2 Mo; H to 2 Mo"}, "after": {"eV_against_the_top_on_the_structures_mesh": -0.75, "parting_N4–H5_Å": 2.43, "bonded": "C to 2 Mo; H to 1 Mo; N to 2 Mo; H to 2 Mo"}}, "at_the_top": {"bonds_to_the_slab_Å": {"C1–Mo(s)": [2.35, 2.4], "N4–Mo(s)": [2.0, 2.15], "H5–Mo(s)": [1.93, 2.15]}, "own_bonds_Å": {"C1–H2": 1.11, "C1–H3": 1.1, "C1–N4": 1.41}, "bader_charge_e": -1.03, "bader_charges_e": {"C1": 0.04, "H2": 0.02, "H3": 0.03, "N4": -1.07, "H5": -0.05}, "work_function_eV": {"clean": 4.27, "with_it": 4.21}, "d_band_centre_of_the_bonded_atoms_when_clean_eV": -0.12, "largest_move_of_a_slab_atom_Å": 0.17, "wavenumbers_cm-1": "1307i 156 252 338 409 446 585 736 858 1084 1120 1250 1364 2822 2952", "structure_Å": "C1 0.00 0.00 1.58; H2 1.09 -0.05 1.79; H3 -0.57 0.59 2.32; N4 -0.54 -1.26 1.28; H5 -1.91 -0.93 0.91; Mo(s) -0.90 -0.24 -0.58; Mo(s) 0.81 1.66 0.05; Mo(s) 0.00 -2.81 0.13; Mo(s) -3.49 0.23 0.03"}}, "notes": ["No barrier was sought between the gas and its adsorbed state."], "run_times": ["a search for a fragment's poses with the learned potential PET-MAD (89 atoms): 118 s on 16 vCPUs (Intel Xeon).", "a search for a step's saddles with the learned potential PET-MAD (89 atoms): 647 s on 16 vCPUs (AMD EPYC).", "rev-vdW-DF2 search for a saddle and its ends in our DFT code, with the learned potential PET-MAD choosing the steps, 2 runs (89 atoms): 896 to 915 s each on 16 vCPUs (AMD EPYC, Intel Xeon).", "rev-vdW-DF2 relaxation of a slab in our DFT code (84 atoms): 71 s on 16 vCPUs (Intel Xeon).", "rev-vdW-DF2 single point on a slab in our DFT code, with a search for lower electronic states, 3 runs (84 to 89 atoms): 55 to 929 s each on 16 vCPUs (AMD EPYC, Intel Xeon).", "r²SCAN+rVV10 single point on a slab in our DFT code, with a search for lower electronic states, 2 runs (84 to 89 atoms): 183 to 502 s each on 16 vCPUs (AMD EPYC, Intel Xeon).", "optB88-vdW single point on a slab in our DFT code, with a search for lower electronic states, 2 runs (84 to 89 atoms): 81 to 222 s each on 16 vCPUs (Intel Xeon).", "RPBE single point on a slab in our DFT code, with a search for lower electronic states, 2 runs (84 to 89 atoms): 101 to 168 s each on 16 vCPUs (AMD EPYC, Intel Xeon).", "searches for saddles and their ends with a learned potential, and not DFT (89 atoms): 17 s on one shared H100.", "rev-vdW-DF2 force constants of an adsorbate by finite differences in our DFT code (89 atoms): 1,012 s on 16 vCPUs (Intel Xeon)."]}